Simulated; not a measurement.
{"formula": "Nb6MnAs2", "space_group": "P-62m", "property": "orbital make-up of the electronic states", "method": {"name": "r²SCAN, with Löwdin's projections of the states", "program": "our DFT code", "known_error": "In our tests on 61 crystals, our DFT code and VASP agreed within 0.05 eV on a centre and 1 point on a share nine times in ten, but another choice of orbitals often changes a share by 10 to 60% of itself, and typically moves a centre by 0.1 eV, or by 0.3 for an early metal's d and 0.7 for a metal's p."}, "notes": ["Our DFT code projects the states on free atoms' orbitals, made orthogonal by Löwdin's method, and our own script averages over energy, so counts and shares are approximate.", "A shell's centre is the mean energy of the middle 80% of its filled states, over all its element's atoms, and its marks are the means around their 10% and 90% points. Its count includes its share of the bonds, so a formally empty shell has one too.", "Energies are from the Fermi level, and states are counted down to −12 eV, or −17 for Nb 4d, As 4s and As 4p. A shell may have gaps between its marks, so its centre is a mean and needn't be a level. Weight in a distant band can pull a mark far out, and the centre too.", "Densities of states are of both spins, and are converged to about 5%, except beside narrow peaks and in dips. Those at the Fermi level are averaged over about 0.1 eV, so beside a steep edge they take in its tail.", "The rest of the states lies in shells that aren't named, such as most elements' outer s, or in no orbital, as between the atoms. Most metals' empty p shells aren't projected on, so their neighbours' counts and shares take in part of that weight.", "The remaining notes are on the crystal's structure and ground state.", "r²SCAN can give a metal moments that are too large, or that the real one lacks, and can choose the wrong order."], "structure": {"cell": {"a": 7.12, "c": 3.412}, "sites": [["Nb", "3f", 0.4139, 0, 0], ["Nb", "3g", 0.7474, 0, 0.5], ["Mn", "1a", 0, 0, 0], ["As", "2d", "1/3", "2/3", 0.5]], "relaxed_in": "r²SCAN", "starting_structure": "a calculated one from the Alexandria database"}, "values": {"filled_shells": {"Nb 4d": {"electrons_per_atom": 4.3, "centre_eV": -2.54, "lower_mark_eV": -5.4, "upper_mark_eV": -0.7}, "Mn 3d": {"electrons_per_atom": 5.8, "centre_eV": -2.27, "lower_mark_eV": -3.5, "upper_mark_eV": -0.7}, "As 4s": {"electrons_per_atom": 1.4, "centre_eV": -12.66, "lower_mark_eV": -13.2, "upper_mark_eV": -10.0}, "As 4p": {"electrons_per_atom": 3.5, "centre_eV": -4.91, "lower_mark_eV": -6.4, "upper_mark_eV": -2.4}}, "states_at_the_fermi_level_per_eV_per_atom": 0.53, "mean_states_per_eV_per_atom_in_ranges_from_the_fermi_level": {"−1.5 to 0 eV": 0.69, "−0.3 to 0 eV": 0.47, "0 to 0.3 eV": 0.68, "0 to 1.5 eV": 0.9}, "shares_at_the_fermi_level_percent": {"Nb 4d": 76, "Mn 3d": 14, "As 4p": 4, "the rest": 6}, "states_at_the_fermi_level_per_eV_per_atom_of_its_element": {"Nb 4d": 0.6, "Mn 3d": 0.68, "As 4s": 0.011, "As 4p": 0.086}}, "ground_state": {"method": "r²SCAN", "program": "our DFT code", "energy_above_hull_meV_per_atom": 67, "magnetic_order": "antiferromagnetic"}, "notes_on_the_results": {"notes": ["Within 1.5 eV of the Fermi level the density of states, per eV and atom and averaged over about 0.1 eV, is highest (1.17) at +0.95 eV. Within 1.5 eV of the Fermi level it is lowest (0.46) at −0.20 eV."]}, "run_times": {"this_property": ["Our DFT code, r²SCAN single point with density of states (36 atoms, 150 k-points, 513-point k-mesh for the density of states, spin-polarised): 14 min on 16 vCPUs (AMD EPYC)."]}}